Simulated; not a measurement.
{"formula": "C11H12N2O3S", "space_group": "P-1", "property": "orbital make-up of the electronic states", "method": {"name": "r²SCAN+rVV10, with Löwdin's projections of the states", "program": "our DFT code", "known_error": "In our tests on 61 crystals, our DFT code and VASP agreed within 0.05 eV on a centre and 1 point on a share nine times in ten, but another choice of orbitals often changes a share by 10 to 60% of itself, and typically moves a centre by 0.1 eV, or by 0.3 for an early metal's d and 0.7 for a metal's p."}, "notes": ["Our DFT code projects the states on free atoms' orbitals, made orthogonal by Löwdin's method, and our own script averages over energy, so counts and shares are approximate.", "A shell's centre is the mean energy of the middle 80% of its filled states, over all its element's atoms, and its marks are the means around their 10% and 90% points. Its count includes its share of the bonds, so a formally empty shell has one too.", "Energies are from the valence-band top, and states are counted down to −12 eV. A shell may have gaps between its marks, so its centre is a mean and needn't be a level. Weight in a distant band can pull a mark far out, and the centre too.", "The shares of the highest filled and the lowest empty state are means over any states that are degenerate with them. Those within 0.3 eV can differ, since a flatter band nearby can outweigh that state.", "The rest of the states lies in shells that aren't named, such as most elements' outer s, or in no orbital, as between the atoms.", "The remaining notes are on the crystal's structure and ground state.", "In a crystal of molecules, the gap in r²SCAN+rVV10 was typically 35 to 45% narrower than by G₀W₀ in our tests."], "caution": "Some of these results are doubtful; see the notes after them.", "values": {"filled_shells": {"C 2p": {"electrons_per_atom": 2.7, "centre_eV": -5.0, "lower_mark_eV": -9.7, "upper_mark_eV": -1.2}, "H 1s": {"electrons_per_atom": 0.7, "centre_eV": -5.94, "lower_mark_eV": -10.6, "upper_mark_eV": -2.9}, "O 2p": {"electrons_per_atom": 4.7, "centre_eV": -3.95, "lower_mark_eV": -8.1, "upper_mark_eV": -1.2}, "N 2p": {"electrons_per_atom": 3.7, "centre_eV": -6.07, "lower_mark_eV": -10.5, "upper_mark_eV": -1.1}, "S 3p": {"electrons_per_atom": 4.4, "centre_eV": -1.11, "lower_mark_eV": -4.6, "upper_mark_eV": 0.0}}, "shares_within_0.3_eV_of_the_valence_band_top_percent": {"S 3p": 80, "C 2p": 8, "O 2p": 5, "N 2p": 5, "H 1s": 1, "the rest": 2}, "shares_within_0.3_eV_of_the_conduction_band_bottom_percent": {"C 2p": 67, "O 2p": 14, "N 2p": 7, "S 3p": 6, "H 1s": 1, "the rest": 4}, "shares_of_the_highest_filled_state_percent": {"S 3p": 78, "C 2p": 8, "O 2p": 7, "N 2p": 4, "H 1s": 1, "the rest": 2}, "shares_of_the_lowest_empty_state_percent": {"C 2p": 67, "O 2p": 15, "N 2p": 8, "S 3p": 5, "H 1s": 1, "the rest": 4}}, "structure": {"cell": {"a": 6.931, "b": 8.055, "c": 10.58, "alpha": 87.19, "beta": 76.15, "gamma": 71.47}, "sites": [["C", "2i", 0.1203, 0.482, 0.1239], ["C", "2i", 0.1766, 0.0574, 0.8309], ["C", "2i", 0.173, 0.1141, 0.705], ["C", "2i", 0.198, 0.883, 0.8596], ["C", "2i", 0.1909, 0.9967, 0.6079], ["C", "2i", 0.2185, 0.7648, 0.7626], ["C", "2i", 0.2157, 0.8209, 0.6358], ["C", "2i", 0.2408, 0.6893, 0.5352], ["C", "2i", 0.2988, 0.3966, 0.1903], ["C", "2i", 0.3092, 0.2111, 0.2286], ["C", "2i", 0.343, 0.6398, 0.2949], ["H", "2i", -0.0305, 0.5061, 0.1932], ["H", "2i", 0.1358, 0.6057, 0.0842], ["H", "2i", 0.1301, 0.3969, 0.0443], ["H", "2i", 0.1673, 0.1474, 0.9066], ["H", "2i", 0.1583, 0.2494, 0.6812], ["H", "2i", 0.2044, 0.8389, 0.9576], ["H", "2i", 0.1851, 0.0448, 0.5112], ["H", "2i", 0.2428, 0.6276, 0.7831], ["H", "2i", 0.232, 0.4563, 0.3948], ["H", "2i", 0.3539, 0.8432, 0.3931], ["H", "2i", 0.3545, -0.011, 0.1515], ["H", "2i", 0.4458, 0.3886, 0.1197], ["O", "2i", 0.2051, 0.55, 0.5616], ["O", "2i", 0.3016, 0.1584, 0.3386], ["O", "2i", 0.3301, 0.1137, 0.126], ["N", "2i", 0.2856, 0.4968, 0.3039], ["N", "2i", 0.3112, 0.7332, 0.4081], ["S", "2i", 0.4557, 0.7114, 0.1526]], "relaxed_in": "r²SCAN+rVV10", "starting_structure": "a measured one from the Crystallography Open Database"}, "ground_state": {"method": "r²SCAN+rVV10", "program": "our DFT code", "energy_above_hull_meV_per_atom": 168, "magnetic_order": "none"}, "notes_on_the_results": {"notes": ["What a shell has below the lowest energy that is counted, as in the 2s bands of N, O and F, is left out, so its count can be short. That limit may run through a band here, so the marks and centres of H 1s and N 2p may depend on it.", "The remaining notes are on the crystal's structure and ground state.", "Its volume ends 8% smaller than in the measured structure from which it began. The calculation leaves out thermal and zero-point expansion."]}, "run_times": {"this_property": ["Our DFT code, r²SCAN+rVV10 single point with density of states (58 atoms, 48 k-points, 432-point k-mesh for the density of states): 3.9 min on 16 vCPUs (Intel Xeon)."]}}